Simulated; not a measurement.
{"formula": "Ce2AcCuN4", "space_group": "Cmcm", "property": "orbital make-up of the electronic states", "method": {"name": "r²SCAN, with Löwdin's projections of the states", "program": "our DFT code", "known_error": "In our tests on 61 crystals, our DFT code and VASP agreed within 0.05 eV on a centre and 1 point on a share nine times in ten, but another choice of orbitals often changes a share by 10 to 60% of itself, and typically moves a centre by 0.1 eV, or by 0.3 for an early metal's d and 0.7 for a metal's p."}, "notes": ["Our DFT code projects the states on free atoms' orbitals, made orthogonal by Löwdin's method, and our own script averages over energy, so counts and shares are approximate.", "A shell's centre is the mean energy of the middle 80% of its filled states, over all its element's atoms, and its marks are the means around their 10% and 90% points. Its count includes its share of the bonds, so a formally empty shell has one too.", "What a shell has below the lowest energy that is counted, as in the 2s bands of N, O and F, is left out, so its count can be short.", "Energies are from the valence-band top, and states are counted down to −12 eV. A shell may have gaps between its marks, so its centre is a mean and needn't be a level. Weight in a distant band can pull a mark far out, and the centre too.", "The shares of the highest filled and the lowest empty state are means over any states that are degenerate with them. Those within 0.3 eV can differ, since a flatter band nearby can outweigh that state.", "The rest of the states lies in shells that aren't named, such as most elements' outer s, or in no orbital, as between the atoms. Most metals' empty p shells aren't projected on, so their neighbours' counts and shares take in part of that weight.", "The d shells of Ce and Ac are wide enough to take in part of the neighbours' states, so their weight in the filled states can be too high.", "The f shell of Ac is empty in the free atom, so its count is mixed in from other states, and its weight in the filled states depends much on the projection.", "These states are calculated without spin–orbit coupling, which would split Ce 4f.", "The remaining notes are on the crystal's structure and ground state.", "The gap in r²SCAN is typically 20 to 30% too narrow, by our tests."], "structure": {"cell": {"a": 3.596, "b": 11.742, "c": 11.725}, "sites": [["Ce", "8f", 0, 0.3674, 0.0572], ["Cu", "4c", 0, 0.8347, 0.25], ["Ac", "4c", 0, 0.1015, 0.25], ["N", "4a", 0, 0, 0], ["N", "4c", 0, 0.4392, 0.25], ["N", "8f", 0, 0.2631, 0.6107]], "relaxed_in": "r²SCAN", "starting_structure": "a calculated one from the Alexandria database"}, "values": {"filled_shells": {"Ce 5d": {"electrons_per_atom": 1.8, "centre_eV": -2.31, "lower_mark_eV": -5.2, "upper_mark_eV": -0.8}, "Ce 4f": {"electrons_per_atom": 1.0, "centre_eV": -0.91, "lower_mark_eV": -2.8, "upper_mark_eV": -0.2}, "Cu 3d": {"electrons_per_atom": 9.5, "centre_eV": -2.17, "lower_mark_eV": -3.5, "upper_mark_eV": -0.4}, "Ac 6d": {"electrons_per_atom": 1.4, "centre_eV": -2.15, "lower_mark_eV": -5.6, "upper_mark_eV": -0.6}, "Ac 5f": {"electrons_per_atom": 0.4, "centre_eV": -1.89, "lower_mark_eV": -7.1, "upper_mark_eV": -0.3}, "N 2p": {"electrons_per_atom": 3.9, "centre_eV": -1.91, "lower_mark_eV": -3.7, "upper_mark_eV": -0.4}}, "shares_within_0.3_eV_of_the_valence_band_top_percent": {"N 2p": 44, "Cu 3d": 28, "Ce 4f": 17, "Ce 5d": 3, "Ac 6d": 2, "Ac 5f": 2, "the rest": 4}, "shares_within_0.3_eV_of_the_conduction_band_bottom_percent": {"Ce 4f": 91, "Ce 5d": 5, "Ac 6d": 1, "Cu 3d": 1, "N 2p": 1, "the rest": 1}, "shares_of_the_highest_filled_state_percent": {"N 2p": 38, "Ce 4f": 34, "Cu 3d": 23, "Ac 5f": 1, "Ce 5d": 1, "the rest": 3}, "shares_of_the_lowest_empty_state_percent": {"Ce 4f": 65, "Ce 5d": 20, "Ac 6d": 6, "Cu 3d": 4, "N 2p": 3, "Ac 5f": 1, "the rest": 1}}, "ground_state": {"method": "r²SCAN", "program": "our DFT code", "energy_above_hull_meV_per_atom": 0, "magnetic_order": "none"}, "run_times": {"this_property": ["Our DFT code, r²SCAN single point with density of states (16 atoms, 147 k-points, 1,280-point k-mesh for the density of states): 60 s on 16 vCPUs (Intel Xeon)."]}}